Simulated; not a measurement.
{"formula": "BiCuO2", "space_group": "C2/m", "property": "surface energy and band edges", "of": {"face": "(1 0 -1)", "termination": "O, with O at 0.79 Å and Bi2Cu2 at 0.92 Å beneath it as cut"}, "method": {"name": "r²SCAN on a slab", "program": "dft"}, "notes": ["The cut breaks 4.5 Bi–O (2.16 Å) bonds per nm², besides 4.5 Bi–O (3.03 Å) contacts, for the two new faces together.", "The slab is bare and stoichiometric. A learned potential (PET-OMat) chose its cut and starting positions, from which r²SCAN relaxed it, with its middle held.", "The values leave out spin–orbit coupling.", "The remaining notes are on the crystal's structure and ground state.", "r²SCAN binds monovalent Cu in oxides too weakly against divalent Cu and the metal, by about 0.1 eV for each Cu atom in our test against measurement. So it makes Cu₂O unstable against CuO and Cu, though the real one is stable.", "r²SCAN puts Cu's and Ag's filled d levels too high, so such a compound's gap is typically 0.8 to 1.5 eV too narrow, and can close.", "With spin–orbit coupling a gap in r²SCAN is usually too narrow, so it needn't be nearer the real one than the gap without."], "caution": "Some of these results are doubtful; see the notes after them.", "structure": {"cell": {"a": 11.408, "b": 3.594, "c": 6.799, "beta": 99.35}, "sites": [["Bi", "4i", 0.2442, 0, 0.7363], ["Cu", "2a", 0, 0, 0], ["Cu", "2d", 0, 0.5, 0.5], ["O", "4i", 0.1515, 0, 0.1294], ["O", "4i", 0.3415, 0, 0.4897]], "relaxed_in": "r²SCAN", "starting_structure": "a calculated one from the Alexandria database", "slab": {"atoms": 48, "thickness_A": 18.7, "surface_cell": {"a": 3.59, "b": 12.3, "gamma": 90.0}}}, "values": {"surface_energy_J_per_m2": null, "ionisation_energy_eV": null, "electron_affinity_eV": null}, "ground_state": {"method": "r²SCAN", "program": "dft", "energy_above_hull_meV_per_atom": 100, "magnetic_order": "none"}, "notes_on_the_results": {"notes": ["More than 3.5 Å below the face, neighbouring atoms move 0.7 Å against each other as the slab relaxes, so it may no longer be a piece of this crystal. So its figures are unreliable, and none is given as a value.", "The remaining notes are on the crystal's structure and ground state.", "Another structure of this formula, one from the Materials Project in space group P2_1/m, lies 51 meV per atom below the crystal."], "on_the_method": {"known_error": "None applies, since it gives no value."}}, "run_times": {"this_property": ["The learned potential PET-OMat, first guess at the structure, which DFT may not use (8 atoms): 10 s on 4 vCPUs (AMD EPYC).", "The learned potential PET-OMat, screening and relaxations of candidate slabs, 3 runs (at most 128 atoms): from 90 s (1 face) to 6.1 min (14 faces) on 16 vCPUs, summing to 9.1 min.", "r²SCAN relaxation in a fixed cell, 6 runs (cell with vacuum): from 31 s (32 atoms, 9 k-points, 6 steps) to 96 s (48 atoms, 9 k-points, 14 steps) on 16 vCPUs (Intel Xeon), summing to 5.5 min.", "r²SCAN single point, 5 runs (cell with vacuum): from 17 s (32 atoms, 12 k-points) to 51 s (48 atoms, 12 k-points) on 16 vCPUs (Intel Xeon), summing to 2.3 min.", "r²SCAN single point, 6 runs: from 16 s (8 atoms, 96 k-points) to 62 s (32 atoms, 12 k-points, cell with vacuum) on 4 vCPUs (Intel Xeon), summing to 3.8 min.", "r²SCAN single point with band energies, 3 runs (cell with vacuum): from 47 s (48 atoms, 12 k-points, bands at 23 k-points) to 99 s (48 atoms, 12 k-points, bands at 29 k-points) on 16 vCPUs (Intel Xeon), summing to 3.5 min.", "r²SCAN single point with band energies, 2 runs (8 atoms, bands at 1 k-point): 12 s (60 k-points) and 16 s (128 k-points) on 4 vCPUs (Intel Xeon).", "HSE06 single point with band energies (8 atoms, 128 k-points, bands at 2 k-points): 20 s on 16 vCPUs (AMD EPYC).", "HSE06 single point, 2 runs (cell with vacuum): 95 s (32 atoms, 6 k-points) and 2.2 min (48 atoms, 4 k-points) on 16 vCPUs (Intel Xeon).", "Together these used 6.8 vCPU-hours.", "These runs were for 3 cuts of its faces together."]}}